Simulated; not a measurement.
{"material": "GaN with Y on 25% of the cation sites, stress-free", "series": ["GaN with 12 X on cation sites, in a cell of 48 formula units, stress-free: the element X changes", "GaN with n Y on cation sites, in a cell of 48 formula units, stress-free: the number n changes"], "method": "Plane-wave PAW DFT in our DFT code, with static nuclei, in a neutral periodic cell of 48 formula units, Ga36Y12N48. Structures were searched with the learned potential PET-MAD, which also proposed the steps, and relaxed on r²SCAN+rVV10's forces at the k-point (¼, ¼, ¼). Values in r²SCAN, PBEsol and LDA are each relaxed again in that functional, on its own lattice, and HSE06's are single points on the r²SCAN+rVV10 structures. Energies, gaps and charges are taken on four k-points that include Γ, after a search for lower electronic states, which also tries spin in the main method, and in the others if the gap is narrow. A gap is between the last filled and the first empty level there, a defect's included. The smooth cutoff is centred at 570 eV, or 510 eV in HSE06. The cell's size and c/a are free, and it keeps its hexagonal or cubic shape. The cations are in one fixed quasi-random arrangement. Coordinations are Hoppe's effective ones, with their weighted bond lengths. The layered structure is the wurtzite's own cell, relaxed with each column's mean buckling held at zero, so it needn't be a minimum. Rock salt and zinc blende have a quasi-random arrangement of their own. Two cells' levels are lined up by the mean electrostatic potential at their N atoms. There is no vibrational, surface or interface energy.", "known_errors": ["The checks against measurements give mean differences, for r²SCAN+rVV10 unless another method is named. Our marks were set beforehand. A value's is in brackets, and changes between compositions or stresses have to be within 50% of their size, with 80% going the right way.", "The lattice constant a, against AlScN and GaScN films: 0.8% off on 13 values (mark 1%); the changes are 31% off; 9 of 9 go the right way. This met our marks.", "The ratio c/a, against AlScN, AlBN, GaScN and ZnMgO films: 0.9% off on 20 values (mark 1.5%); the changes are 33% off; 12 of 12 go the right way. This met our marks.", "The HSE06 gap, against AlScN, AlBN, AlYN and ZnMgO films: 12% off on 13 values (mark 10%); the changes are 39% off; 7 of 8 go the right way. This missed our marks.", "The dopant's share past which rock salt is lower than wurtzite, against where it first appears in films: 33% off on 4 values (mark 25%). This missed our marks. It's 49% against 35 to 40% in AlScN, 37% against 58% in ZnMgO, and 19% against 30% in AlCrN.", "Other dopants weren't checked, nor the effects of vacancies or strain.", "VASP's r²SCAN+rVV10 differs by 1% on 7 energies (of 339 meV per formula unit on average).", "In undoped crystals, on 33 energies (of 350 meV per formula unit on average), the differences from the RPA are 3% for r²SCAN+rVV10, 5% for r²SCAN, 9% for PBEsol, 6% for LDA and 4% for HSE06.", "A doped cell's stress-free phases are searched twice, the second time harder. So a lower form may remain.", "Another quasi-random arrangement of the dopants changed 36 energies between phases by 5% on average, and 27 meV per formula unit at most."], "doubts": ["Some of these results are doubtful; see the notes after them."], "energy_over_the_wurtzite_phase_meV_per_formula_unit": {"layered hexagonal (held flat)": {"r²SCAN+rVV10": 311.1, "r²SCAN": 317.5, "PBEsol": 283.6, "LDA": 294.0, "HSE06": 313.3, "methods_agree_on_the_sign": "yes"}, "rock salt": {"r²SCAN+rVV10": 516.2, "PBEsol": 482.7, "LDA": 488.5, "HSE06": 573.0, "methods_agree_on_the_sign": "yes among these, but there is no value in r²SCAN"}, "zinc blende": {"r²SCAN+rVV10": 78.2, "r²SCAN": 77.6, "PBEsol": 71.3, "LDA": 72.8, "HSE06": 82.9, "methods_agree_on_the_sign": "yes"}}, "lowest_of_these": {"r²SCAN+rVV10": "wurtzite", "r²SCAN": "wurtzite", "PBEsol": "wurtzite", "LDA": "wurtzite", "HSE06": "wurtzite"}, "changes": {"from": "GaN, stress-free", "the layered hexagonal (held flat) phase's energy over the wurtzite phase's, in meV per formula unit": {"r²SCAN+rVV10": -179.1, "r²SCAN": -177.9, "PBEsol": -184.5, "LDA": -193.0, "HSE06": -176.4, "methods_agree_on_the_sign": "yes"}, "the rock salt phase's energy over the wurtzite phase's, in meV per formula unit": {"r²SCAN+rVV10": -375.1, "PBEsol": -377.8, "LDA": -392.1, "HSE06": -382.1, "methods_agree_on_the_sign": "yes among these, but there is no value in r²SCAN"}, "the zinc blende phase's energy over the wurtzite phase's, in meV per formula unit": {"r²SCAN+rVV10": 64.5, "r²SCAN": 63.6, "PBEsol": 59.7, "LDA": 62.0, "HSE06": 64.0, "methods_agree_on_the_sign": "yes"}, "the wurtzite phase's gap, in eV": {"r²SCAN+rVV10": -0.12, "r²SCAN": -0.11, "PBEsol": -0.07, "LDA": -0.14, "HSE06": -0.17, "methods_agree_on_the_sign": "yes"}, "the wurtzite phase's last filled and first empty levels, in eV": {"HSE06": [-0.47, -0.64]}}, "phases": {"wurtzite": {"search": "PET-MAD relaxed 51 starts, of which 51 kept this phase, and r²SCAN+rVV10 refined 2.", "r²SCAN+rVV10": {"a_A": 3.341, "c_A": 5.268, "c_over_a": 1.577, "mean_u": 0.3863, "least_and_most_buckling_of_a_column_A": [0.27, 0.72], "volume_per_cation_site_A3": 25.46, "by_element": {"Ga": {"coordination": 4.0, "bond_A": 1.965, "bader_charge_e": 1.63}, "Y": {"coordination": 4.0, "bond_A": 2.227, "bader_charge_e": 1.99}, "N": {"coordination": 3.7, "bond_A": 1.998, "bader_charge_e": -1.72}}}, "r²SCAN": {"a_A": 3.348, "c_A": 5.282}, "PBEsol": {"a_A": 3.342, "c_A": 5.268}, "LDA": {"a_A": 3.312, "c_A": 5.221}, "gap_eV": {"r²SCAN+rVV10": 2.25, "r²SCAN": 2.25, "PBEsol": 1.82, "LDA": 1.99, "HSE06": 3.09}}, "layered hexagonal (held flat)": {"r²SCAN+rVV10": {"a_A": 3.478, "c_A": 4.764, "c_over_a": 1.37, "mean_u": 0.5, "least_and_most_buckling_of_a_column_A": [0.0, 0.0], "volume_per_cation_site_A3": 24.96, "by_element": {"Ga": {"coordination": 3.6, "bond_A": 1.976, "bader_charge_e": 1.64}, "Y": {"coordination": 4.6, "bond_A": 2.252, "bader_charge_e": 1.99}, "N": {"coordination": 3.5, "bond_A": 2.021, "bader_charge_e": -1.73}}}, "r²SCAN": {"a_A": 3.48, "c_A": 4.807}, "PBEsol": {"a_A": 3.484, "c_A": 4.743}, "LDA": {"a_A": 3.455, "c_A": 4.695}, "gap_eV": {"r²SCAN+rVV10": 1.5, "r²SCAN": 1.5, "PBEsol": 1.1, "LDA": 1.29, "HSE06": 2.24}, "last_filled_and_first_empty_levels'_shifts_from_the_wurtzite_phase_eV": {"HSE06": [0.71, -0.14]}}, "rock salt": {"search": "PET-MAD relaxed 51 starts, of which 51 kept this phase, and r²SCAN+rVV10 refined 4.", "r²SCAN+rVV10": {"a_A": 4.466, "volume_per_cation_site_A3": 22.28, "by_element": {"Ga": {"coordination": 4.7, "bond_A": 2.071, "bader_charge_e": 1.64}, "Y": {"coordination": 5.7, "bond_A": 2.347, "bader_charge_e": 2.02}, "N": {"coordination": 4.5, "bond_A": 2.113, "bader_charge_e": -1.74}}}, "PBEsol": {"a_A": 4.458}, "LDA": {"a_A": 4.42}, "gap_eV": {"r²SCAN+rVV10": 2.05, "PBEsol": 1.6, "LDA": 1.79, "HSE06": 2.76}, "last_filled_and_first_empty_levels'_shifts_from_the_wurtzite_phase_eV": {"HSE06": [0.47, 0.13]}}, "zinc blende": {"search": "PET-MAD relaxed 51 starts, of which 51 kept this phase, and r²SCAN+rVV10 refined 2.", "r²SCAN+rVV10": {"a_A": 4.675, "volume_per_cation_site_A3": 25.55, "by_element": {"Ga": {"coordination": 4.0, "bond_A": 1.968, "bader_charge_e": 1.61}, "Y": {"coordination": 4.0, "bond_A": 2.215, "bader_charge_e": 1.97}, "N": {"coordination": 3.7, "bond_A": 2.0, "bader_charge_e": -1.7}}}, "r²SCAN": {"a_A": 4.686}, "PBEsol": {"a_A": 4.677}, "LDA": {"a_A": 4.634}, "gap_eV": {"r²SCAN+rVV10": 2.14, "r²SCAN": 2.14, "PBEsol": 1.7, "LDA": 1.87, "HSE06": 2.99}, "last_filled_and_first_empty_levels'_shifts_from_the_wurtzite_phase_eV": {"HSE06": [-0.05, -0.15]}}}, "r²SCAN+rVV10_structure_of_the_wurtzite_phase": {"cell_A": [[10.022, 0.0, 0.0], [0.0, 11.572, 0.0], [0.0, 0.0, 10.537]], "fractional_positions": {"Ga": "0.0007 0.0068 0.9974; 0.1605 0.2523 0.0022; 0.9973 0.1624 0.2507; 0.1605 0.4114 0.2446; 0.9901 0.0021 0.5028; 0.1450 0.2551 0.5007; 0.9910 0.1706 0.7512; 0.1549 0.4162 0.7529; 0.9988 0.4978 0.9956; 0.0039 0.6738 0.2551; 0.1509 0.9217 0.2618; 0.9907 0.4973 0.5047; 0.1509 0.7540 0.5073; 0.9853 0.6623 0.7437; 0.1557 0.9206 0.7457; 0.3273 0.1775 0.2690; 0.5073 0.4065 0.2634; 0.5133 0.2465 0.4998; 0.3321 0.4963 0.0085; 0.5011 0.7482 0.9947; 0.5128 0.9236 0.2609; 0.5150 0.7499 0.5074; 0.5073 0.9110 0.7443; 0.8367 0.2466 0.9975; 0.6725 0.1585 0.2628; 0.6785 0.9954 0.5057; 0.8334 0.2494 0.5066; 0.6781 0.1622 0.7454; 0.8401 0.4171 0.7543; 0.6652 0.5034 0.9975; 0.8367 0.7459 0.9961; 0.8414 0.9203 0.2540; 0.6817 0.5026 0.5085; 0.8340 0.7505 0.5026; 0.6813 0.6723 0.7531; 0.8447 0.9139 0.7464", "Y": "0.1395 0.7532 0.9907; 0.3319 0.9988 0.0171; 0.5073 0.2597 0.0119; 0.3338 0.9930 0.4775; 0.3222 0.1625 0.7357; 0.5099 0.4171 0.7348; 0.3315 0.6743 0.2402; 0.3221 0.4915 0.4797; 0.3312 0.6717 0.7417; 0.6798 0.9908 0.9914; 0.8430 0.4114 0.2434; 0.6713 0.6737 0.2409", "N": "0.9999 0.0047 0.1876; 0.1595 0.2473 0.1918; 0.9922 0.1629 0.4384; 0.1305 0.4074 0.4269; 0.9968 0.0087 0.6879; 0.1367 0.2606 0.6848; 0.9987 0.1698 0.9393; 0.1639 0.4166 0.9432; 0.0221 0.5174 0.1791; 0.1517 0.7679 0.1996; 0.9950 0.6620 0.4428; 0.1366 0.9103 0.4437; 0.9979 0.5004 0.6910; 0.1378 0.7580 0.6962; 0.9711 0.6474 0.9250; 0.1544 0.9338 0.9286; 0.3309 0.0061 0.2387; 0.5031 0.2409 0.2237; 0.3260 0.1924 0.4572; 0.5256 0.4114 0.4531; 0.3329 0.9739 0.6911; 0.5188 0.2326 0.6837; 0.3224 0.1781 0.9472; 0.4983 0.4375 0.9422; 0.3363 0.4766 0.2062; 0.5011 0.7778 0.1769; 0.3315 0.6877 0.4634; 0.5298 0.9060 0.4426; 0.3123 0.4889 0.6869; 0.5262 0.7514 0.6900; 0.3350 0.6608 0.9669; 0.4983 0.9014 0.9261; 0.6730 0.0004 0.2044; 0.8318 0.2286 0.1842; 0.6749 0.1598 0.4482; 0.8323 0.4128 0.4541; 0.6770 0.9961 0.6956; 0.8330 0.2531 0.6922; 0.6825 0.1717 0.9283; 0.8326 0.4129 0.9479; 0.6520 0.4897 0.1825; 0.8556 0.7627 0.1819; 0.6732 0.6629 0.4509; 0.8360 0.9136 0.4413; 0.6951 0.5140 0.6940; 0.8357 0.7547 0.6870; 0.6694 0.6689 0.9468; 0.8626 0.9020 0.9304"}}, "notes_on_the_results": {"doubts": ["In r²SCAN, the rock salt phase distorted past our own limit of 0.40 Å rms. It ended 0.43 Å rms from that lattice's sites."]}, "run_times": ["one phase's search with PET-MAD, and its r²SCAN+rVV10 relaxations in our DFT code, 3 runs (96 atoms): 172 to 200 s each on 4 vCPUs (AMD EPYC).", "one phase's search with PET-MAD, and its r²SCAN+rVV10 relaxations in our DFT code, 3 runs (96 atoms): 125 to 310 s each on 8 vCPUs (AMD EPYC).", "one route's r²SCAN+rVV10 relaxations and elastic bands in our DFT code, with starts and steps from PET-MAD (96 atoms): 813 s on 4 vCPUs (AMD EPYC).", "r²SCAN+rVV10 single points in our DFT code, with a search for lower electronic states and Bader charges (96 atoms): 585 s on 16 vCPUs (AMD EPYC).", "the phases, bands and saddle relaxed again in r²SCAN, in our DFT code, with steps from PET-MAD (96 atoms): 734 s on 8 vCPUs (AMD EPYC).", "r²SCAN single points in our DFT code, with a search for lower electronic states (96 atoms): 208 s on 16 vCPUs (AMD EPYC).", "the phases, bands and saddle relaxed again in PBEsol, in our DFT code, with steps from PET-MAD (96 atoms): 597 s on 8 vCPUs (AMD EPYC).", "PBEsol single points in our DFT code, with a search for lower electronic states (96 atoms): 67 s on 16 vCPUs (AMD EPYC).", "the phases, bands and saddle relaxed again in LDA, in our DFT code, with steps from PET-MAD (96 atoms): 652 s on 8 vCPUs (AMD EPYC).", "LDA single points in our DFT code, with a search for lower electronic states (96 atoms): 71 s on 16 vCPUs (AMD EPYC).", "HSE06 single points in our DFT code, with a search for lower electronic states (96 atoms): 42 s on one H200."]}